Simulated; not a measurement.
{"film": "amorphous InGaZnO₄ of low density (5.24 g/cm³)", "defect": "an oxygen vacancy", "method": "Plane-wave PAW DFT in VASP 6.6.1, with the potentials In_d, Ga_d_GW, Zn, O and H, at 450 eV, in a periodic amorphous cell of about 72 metal atoms, made self-consistent at the one k-point (¼, ¼, ¼). Each run begins with a rough one in PBEsol, which in a charged cell gives a BRMIX warning, as it starts from neutral atoms. Every run is a single point at a structure that r²SCAN relaxed in our DFT code, in a cell that a learned potential had quenched. A defect's structure is a minimum from a search about one site. It needn't be the lowest there, nor its charge the stable one. The cell has one defect for about 100 O, and a uniform background cancels any charge. Its O are matched to the perfect film's by the least movement, which also names any vacant site, and a distance from the defect is from the nearest of that site and its H. The O K edge is the absorption of X-rays by one O's 1s electron, in the dipole approximation, as the mean of three polarisations. The cell is made self-consistent, without spin, with a whole 1s electron or half of one taken from that O and from the cell, in the meta-GGA r²SCAN or LAK. With that density held, the empty levels are found at four special k-points. A line's energy is its level, plus the cost in total energy of the whole hole in the same functional, plus one constant for each method, which puts crystalline ZnO's highest peak at 537.6 eV, the median of seven published spectra, which span 1.1 eV. Lines are Gaussians, 1 eV wide at half height, and there are no vibrations or excitations of a second electron. Everything is for 528 to 548 eV. The edge is where the cross-section first reaches 0.25 Mb, the mean energy is weighted by it, and a peak is a maximum that stands out by 3% of the highest. An initial-state shift is the depth of r²SCAN's 1s level with no hole, less the mean in the perfect cell. For that, the levels of the half of the atoms that lie furthest from the defect are aligned with the perfect cell's. The O is the hydroxyl's, or at a vacancy the one within 4 Å whose level the vacancy changes most, up or down. It's compared with the O at the same site of the perfect film. A film's spectrum would be the mean over all its O. In, Ga and Zn count as bonded to O within 2.65, 2.35 and 2.5 Å, and to H within 2.45, 2.2 and 2.25, and H to O within 1.3.", "film's_making": "The film is modelled by 8 cubic, periodic and stoichiometric cells of 168 atoms, with no surface and no hydrogen of their own. A learned potential cooled each from a melt, at 10 K/ps from 1,900 to 700 K, in a swollen box that it then released, which left it less dense, with wider voids. r²SCAN relaxed the cells to zero pressure, though a cube keeps a shear stress of about 1 GPa, and aged them: it put a vacancy (neutral, and +2) or a proton at each O, or a hydride beside each metal atom, relaxed, undid that and relaxed again, and kept any form that was over 0.04 eV lower with no O–O or metal–metal bond. A wider search can still find lower ones. A sputtered or ALD film isn't made so, and its structure may differ.", "known_errors": "At three sites in r²SCAN with a whole hole, a 3×3×3 mesh in place of the four k-points changed the cross-section by 1% on average, and moved the edge and peaks by at most 0.1 eV, though a faint peak can come or go. No larger cell was tried, and no second code has repeated a spectrum.", "lab_check": "Six measured peaks of crystalline β-Ga₂O₃, In₂O₃ and Mg(OH)₂ were compared with our nearest ones. On the scale that we had fixed beforehand, from the highest peaks of ZnO and MgO, r²SCAN's with a whole hole were 1.0 eV off on average, or 30% of the peaks' spacing, which misses our bar of 15%. That matched different peaks of MgO, so after seeing the spectra we set the scale here on ZnO alone. On it the miss is 0.5 eV (15%) with a whole hole in either functional, which is no fresh test. Half a hole does as well on the oxides, but gives no separate first peak in the hydroxide. The heights weren't checked, and we found no measured spectrum of a film like these or of a defect.", "series": "O K edges: oxygen vacancies in amorphous InGaZnO₄ of low density (5.24 g/cm³)", "cell": {"name": "cell 1, site 110", "atoms_with_no_defect": "In24 Ga24 Zn24 O96", "side_Å": 13.43, "film's_density_g/cm³": 5.24}, "charge": "0", "metals_about_the_vacant_site_in_the_perfect_film": "InGaZn", "atoms_within_4_Å_of_the_defect_or_described_below,_by_their_numbers_in_this_cell,_xyz_in_Å": "the vacant site: 0.00 0.00 0.00; Ga 29: 0.75 -0.92 0.68; Zn 63: -0.92 -0.96 -1.15; In 14: 0.23 2.02 0.79; O 126: 1.91 0.67 0.81; O 120: -1.30 2.13 -0.58; O 138: 0.34 -1.45 2.41; Zn 71: -2.75 1.14 0.17; O 149: 2.06 -2.25 0.35; O 143: -2.93 -0.77 -0.52; O 107: 0.05 1.44 2.77; O 142: 0.10 -2.64 -1.87; O 147: -1.44 -0.59 -3.01; O 72: -2.67 0.66 2.02; In 16: -1.16 -0.36 3.30; In 2: 3.44 1.53 -0.35; Ga 34: 1.70 -3.18 -1.19; O 100: 1.19 3.68 0.14", "O": "atom 138", "is": "the most changed O within 4 Å", "neighbours_(and_how_many_O_each_metal_has)": "Ga at 1.86 Å (3 O), Zn at 1.87 Å (4 O), In at 2.06 Å (6 O)", "from_the_defect_Å": 2.84, "in_the_perfect_film": "Ga at 1.81 Å (4 O), Zn at 1.86 Å (4 O), In at 2.07 Å (6 O)", "moved_from_there_Å": 0.25, "initial-state_shift_in_r²SCAN_eV": -0.42, "of_which_the_change_from_the_perfect_film_eV": -0.25, "absorption_in_the_perfect_film": {"cross-section_in_Mb_at_every_0.5_eV_from_528_eV": {"r²SCAN, whole hole": "0.00 0.00 0.00 0.00 0.00 0.01 0.03 0.07 0.15 0.29 0.45 0.66 1.06 1.29 1.10 0.93 0.88 0.78 0.64 0.61 0.59 0.55 0.62 0.72 0.70 0.62 0.57 0.52 0.45 0.41 0.41 0.39 0.35 0.34 0.33 0.33 0.33 0.31 0.28 0.29 0.33", "r²SCAN, half a hole": "0.00 0.00 0.00 0.00 0.01 0.02 0.05 0.10 0.18 0.25 0.35 0.53 0.82 1.02 1.04 1.10 1.11 0.95 0.88 0.84 0.68 0.64 0.79 0.88 0.85 0.81 0.76 0.69 0.61 0.55 0.52 0.49 0.45 0.42 0.41 0.39 0.36 0.33 0.32 0.35 0.40", "LAK, whole hole": "0.00 0.00 0.00 0.00 0.00 0.01 0.03 0.08 0.18 0.32 0.49 0.73 1.10 1.21 1.03 0.91 0.84 0.72 0.62 0.59 0.55 0.52 0.62 0.71 0.65 0.59 0.55 0.49 0.43 0.40 0.40 0.37 0.34 0.32 0.31 0.32 0.32 0.29 0.28 0.29 0.33"}, "peaks_in_eV_(and_Mb)": {"r²SCAN, whole hole": "534.4 (1.29), 539.6 (0.73)", "r²SCAN, half a hole": "535.8 (1.14), 539.5 (0.88)", "LAK, whole hole": "534.4 (1.23), 539.5 (0.71)"}, "edge_eV": {"r²SCAN, whole hole": 532.36, "r²SCAN, half a hole": 532.48, "LAK, whole hole": 532.26}, "mean_energy_eV": {"r²SCAN, whole hole": 538.61, "r²SCAN, half a hole": 539.0, "LAK, whole hole": 538.53}}, "absorption_with_the_defect": {"cross-section_in_Mb_at_every_0.5_eV_from_528_eV": {"r²SCAN, whole hole": "0.00 0.00 0.00 0.00 0.01 0.04 0.10 0.18 0.26 0.32 0.46 0.82 1.13 1.06 0.80 0.64 0.59 0.57 0.63 0.72 0.72 0.70 0.81 0.84 0.71 0.63 0.59 0.50 0.44 0.43 0.37 0.33 0.32 0.30 0.28 0.30 0.31 0.31 0.32 0.36 0.39", "r²SCAN, half a hole": "0.00 0.00 0.00 0.01 0.04 0.08 0.15 0.21 0.25 0.30 0.43 0.71 1.01 1.04 0.88 0.79 0.68 0.64 0.71 0.79 0.80 0.86 0.98 0.98 0.92 0.87 0.78 0.66 0.61 0.53 0.46 0.44 0.40 0.36 0.34 0.35 0.34 0.34 0.38 0.40 0.40", "LAK, whole hole": "0.00 0.00 0.00 0.00 0.01 0.05 0.12 0.19 0.27 0.35 0.55 0.87 1.07 0.96 0.75 0.62 0.57 0.58 0.64 0.70 0.70 0.70 0.78 0.75 0.65 0.61 0.57 0.49 0.44 0.40 0.35 0.32 0.31 0.28 0.28 0.30 0.30 0.29 0.31 0.36 0.37"}, "peaks_in_eV_(and_Mb)": {"r²SCAN, whole hole": "534.1 (1.15), 537.8 (0.73), 539.3 (0.85)", "r²SCAN, half a hole": "534.3 (1.07), 539.2 (1.00)", "LAK, whole hole": "534.0 (1.07), 539.2 (0.79)"}, "edge_eV": {"r²SCAN, whole hole": 531.95, "r²SCAN, half a hole": 531.97, "LAK, whole hole": 531.86}, "mean_energy_eV": {"r²SCAN, whole hole": 538.61, "r²SCAN, half a hole": 538.88, "LAK, whole hole": 538.53}}, "change_from_the_perfect_film_eV": {"edge": {"r²SCAN, whole hole": -0.41, "r²SCAN, half a hole": -0.51, "LAK, whole hole": -0.4}, "mean energy": {"r²SCAN, whole hole": 0.0, "r²SCAN, half a hole": -0.12, "LAK, whole hole": 0.0}}, "run_times": ["r²SCAN ground state, with core levels and field gradients, in VASP, 2 runs (167 to 168 atoms): 771 to 1,159 s each on 16 vCPUs (AMD EPYC, Intel Xeon).", "r²SCAN single point with a core hole, and its absorption at that density, in VASP, 2 runs (167 to 168 atoms): 2,799 to 3,735 s each on 16 vCPUs (AMD EPYC).", "r²SCAN single point with half a core hole, and its absorption at that density, in VASP, 2 runs (167 to 168 atoms): 2,306 to 2,710 s each on 16 vCPUs (AMD EPYC, Intel Xeon).", "LAK single point with a core hole, and its absorption at that density, in VASP, 2 runs (167 to 168 atoms): 1,635 to 4,044 s each on 16 vCPUs (AMD EPYC).", "LAK ground state, with core levels and field gradients, in VASP, 2 runs (167 to 168 atoms): 1,158 to 1,211 s each on 16 vCPUs (AMD EPYC, Intel Xeon)."]}